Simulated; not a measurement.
{"formula": "Ca2AgO2(AsO4)", "space_group": "Cmc2_1", "property": "band gap under pressure", "method": {"name": "r²SCAN, from cells of slightly less and more volume with the shape and atoms relaxed, at 0 K", "program": "dft", "known_error": "In our tests of r²SCAN on nine mostly stiff crystals without moments, the gap's dE/d ln V was on average 1.0 eV from the measured one and its dE/dP 7 meV per GPa, though a soft crystal's error per GPa can be many times that."}, "notes": ["The remaining notes are on the crystal's structure and ground state.", "In our tests on oxides and fluorides of Cu or Ag that is beyond divalent, the gap in r²SCAN was typically 45 to 65% narrower than HSE06's, which may itself be too wide."], "caution": "Some of these results are doubtful; see the notes after them.", "structure": {"cell": {"a": 9.081, "b": 11.52, "c": 5.549}, "sites": [["Ag", "4a", 0, 0.0179, 0], ["Ca", "8b", 0.1904, 0.3827, 0.0171], ["As", "4a", 0, 0.313, 0.5629], ["O", "4a", 0, 0.3092, 0.2592], ["O", "4a", 0, 0.4488, 0.6882], ["O", "8b", 0.1524, 0.2509, 0.6803], ["O", "8b", 0.1556, 0.0133, 0.2539]], "relaxed_in": "r²SCAN", "starting_structure": "a calculated one from the Open Quantum Materials Database"}, "values": {"gap_slope_with_pressure_meV_per_GPa": -10.8, "gap_slope_with_log_volume_eV": 0.43, "least_direct_gap_slope_with_log_volume_eV": -0.46, "hydrostatic_bulk_modulus_GPa": 39.6}, "ground_state": {"method": "r²SCAN", "program": "dft", "energy_above_hull_meV_per_atom": 68, "band_gap_eV": 1.5, "magnetic_order": "none"}, "notes_on_the_results": {"notes": ["With 2% less and more volume (steps of 0.02 in ln V), and the shape and atoms relaxed, the pressure changes by +0.91 and −0.67 GPa, which is a bulk modulus of 39.6 GPa. Each 1% of volume changes a by 0.15%, b by 0.84% and c by 0.01%.", "The r²SCAN gap changes by −6 meV when squeezed and by +11 meV when stretched, so dE/d ln V is 0.43 eV and dE/dP is −10.8 meV per GPa. The two sides differ, so that slope is rough.", "The least direct gap changes by +12 meV when squeezed and by −7 meV when stretched, so its dE/d ln V is −0.46 eV and its dE/dP is 11.7 meV per GPa. The two sides differ, so that slope is rough.", "A slope of under 1 eV in the volume is within the method's error, so even its sign is unsure."]}, "run_times": {"this_property": ["r²SCAN relaxation in a fixed cell, 8 runs (20 atoms, 128 k-points): from 18 s (2 steps) to 34 s (5 steps) on 16 vCPUs (AMD EPYC), summing to 3.4 min.", "r²SCAN single point with band energies, 3 runs (20 atoms, 36 k-points, bands at 41 k-points): 14 to 18 s each on 16 vCPUs (AMD EPYC), summing to 49 s.", "Together these used 67 vCPU-minutes."]}}